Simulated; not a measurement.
{"formula": "AuAsAt", "space_group": "P-1", "property": "spin–orbit splittings at the band edges", "method": {"name": "r²SCAN with spin–orbit coupling", "program": "dft", "known_error": "In our tests on 11 semiconductors with no atom heavier than tellurium, r²SCAN's split-off energies were typically 5% under the measured ones (in Carrier and Wei, arXiv:cond-mat/0403409), while its gaps are usually too narrow, and its spin splittings have had only one test against measurement (Sakano et al., arXiv:1205.3005)."}, "notes": ["The bands, and so the gap, were made self-consistent with spin–orbit coupling, with no atom moved.", "The crystal has an inversion, which with time reversal keeps every level twofold, so no band's spins are split.", "Coordinates of k are in the reciprocal axes of the conventional cell.", "The remaining notes are on the crystal's structure and ground state.", "Nearly all the compounds of At from which the hull is built are copies of like elements' compounds, so a missing competing phase is likelier than usual.", "Spin–orbit coupling, left out unless a result names it, is strong in At. In our r²SCAN tests it raised four astatides' formation energies by 0.2 eV per At atom, lowered KAtF₄'s by as much, and narrowed the astatides' gaps by up to 0.9 eV.", "With spin–orbit coupling a gap in r²SCAN+rVV10 is usually too narrow, so it needn't be nearer the real one than the gap without."], "caution": "The crystal's structure or ground state is in some doubt; see the notes after the results.", "structure": {"cell": {"a": 4.24, "b": 4.671, "c": 9.948, "alpha": 79.8, "beta": 80.67, "gamma": 76.9}, "sites": [["Au", "2i", 0.1168, 0.3145, 0.3259], ["As", "2i", 0.2613, 0.6638, 0.4549], ["At", "2i", 0.2891, 0.813, 0.848]], "relaxed_in": "r²SCAN+rVV10", "starting_structure": "a guess, made by putting other elements into another crystal's structure, with its cell estimated from like compounds, by learned potentials and a fit to DFT's volumes"}, "values": {"r²SCAN_gap_without_the_coupling_eV": 0.54, "r²SCAN_gap_with_the_coupling_eV": 0.41, "valence_top_at": "near k = (0.04, −0.16, 0.17)", "conduction_bottom_at": "near k = (0.41, 0.4, 0.42)", "valence_spin_splitting_meV": 0, "valence_spin_splitting_coefficient_α_eV_Å": 0, "conduction_spin_splitting_meV": 0, "conduction_spin_splitting_coefficient_α_eV_Å": 0}, "ground_state": {"method": "r²SCAN+rVV10", "program": "dft", "energy_above_hull_meV_per_atom": 42, "magnetic_order": "none"}, "notes_on_the_results": {"notes": ["Without the coupling, neither edge is a threefold level that lies clear of the other bands, so no split-off energy is given.", "The remaining notes are on the crystal's structure and ground state.", "At its size, the gap in r²SCAN+rVV10 is typically 20 to 40% too narrow, by our tests, and can be under half the real one."]}, "run_times": {"this_property": ["r²SCAN single point, 2 runs (6 atoms): 19 s (50 k-points) and 69 s (224 k-points) on 4 vCPUs (Intel Xeon).", "r²SCAN single point with band energies (6 atoms, 160 k-points, bands at 370 k-points): 38 s on 16 vCPUs (Intel Xeon).", "r²SCAN single point with band energies, 3 runs (6 atoms, 160 k-points): from 58 s (bands at 15 k-points) to 75 s (bands at 67 k-points) on 4 vCPUs (Intel Xeon), summing to 3.3 min.", "r²SCAN+SOC single point with band energies (6 atoms, 96 k-points, with a search for the band edges over many further k-points): 4.4 min on 16 vCPUs (AMD EPYC).", "Together these used 99 vCPU-minutes."]}}